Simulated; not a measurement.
{"formula": "Al4Sb3As", "space_group": "P-43m", "property": "point defect", "of": {"defect": "Sb vacancy"}, "method": {"name": "HSE06 supercell at one k-point, with the atoms relaxed from where r²SCAN+rVV10 left them after a search in PBEsol, and corrected for its size, with r²SCAN+rVV10's changes of energy in a larger supercell of 96 atoms", "program": "VASP 6.6.1, with our DFT code for the band gap and the permittivities, and pydefect 0.10.1 for the correction", "known_error": "Seven anion vacancies' levels were 0.5 eV from measured ones on average; those tests had no larger supercell and no relaxation in the hybrid."}, "notes": ["Charges from +3 to −3 were calculated, in a supercell of 48 atoms whose images lie 10.5 Å apart. There, at one mean-value k-point, away from Γ, VASP relaxed 19 defect structures with PBEsol, and then, with r²SCAN+rVV10, the best at each charge that the defect held. A relaxation stops, often at its first step in the second functional, once it is predicted to gain under 4 meV more in the first or 8 meV in the second, and that gain is counted. One that runs out of steps may have up to 50 meV left. The size correction (after Kumagai and Oba) uses a static permittivity of 11.3.", "The remaining notes are on the crystal's structure and ground state.", "Without spin–orbit coupling, a narrow gap in r²SCAN+rVV10 of a compound of Sb, Te, Hg or Tl can be too wide as well as too narrow.", "With spin–orbit coupling a gap in r²SCAN+rVV10 is usually too narrow, so it needn't be nearer the real one than the gap without."], "caution": "Some of these results are doubtful; see the notes after them.", "structure": {"cell": {"a": 6.035}, "sites": [["Al", "4e", 0.2402, 0.2402, 0.2402], ["Sb", "3c", 0, 0.5, 0.5], ["As", "1a", 0, 0, 0]], "relaxed_in": "r²SCAN+rVV10", "starting_structure": "an ordered model of a disordered alloy, made by putting other elements into a structure from the Materials Project or the Crystallography Open Database and relaxing it with the learned potential PET-OMat"}, "values": {"host_band_gap_eV": 1.44, "stable_charges": [3, 1, -1], "transition_levels": [{"charges": "+3/+1", "above_valence_band_eV": 0.12, "below_conduction_band_eV": 1.32}, {"charges": "+1/-1", "above_valence_band_eV": 0.71, "below_conduction_band_eV": 0.73}]}, "ground_state": {"method": "r²SCAN+rVV10", "program": "our DFT code", "energy_above_hull_meV_per_atom": 25, "magnetic_order": "none"}, "notes_on_the_results": {"notes": ["VASP then relaxed the perfect cell and seven of the defect's structures in HSE06, on the same lattice but without dispersion forces. The perfect cell's atoms moved by up to 0.01 Å, which gained 0.01 eV, and the defect's structures were given the same moves beforehand. The valence-band top is the perfect cell's highest level, moved by r²SCAN's step from its k-point to the true top. The gap of 1.44 eV is HSE06's by our DFT code on r²SCAN's structure, plus the 0.02 eV by which relaxing widened it at the cell's k-point. These values leave out spin–orbit coupling, which narrows the ground state's gap by 0.18 eV.", "With r²SCAN+rVV10, VASP also relaxed the states that are stable or nearly so in a larger supercell, of 96 atoms whose images lie 14.8 Å apart, and corrected them likewise. That changed their energies by −0.11 eV at +3, −0.11 eV at +2, −0.10 eV at +1, −0.18 eV at 0, −0.14 eV at −1 and −0.27 eV at −2. HSE06 wasn't run in that cell, and its energies at those charges are given the same changes.", "As the Fermi level rises through the gap, the defect's charge goes from +3 to +1, then −1. (+3/+1) lies 0.12 eV above the valence-band top and 1.32 eV below the conduction-band bottom. It takes more than one electron at once (negative U), and there the charge +2 lies 0.18 eV higher. (+1/−1) lies 0.71 eV above the valence-band top and 0.73 eV below the conduction-band bottom. It takes more than one electron at once (negative U), and there the charge 0 lies 0.16 eV higher.", "Counting from the valence-band top, the study from r²SCAN+rVV10's energies, in HSE06's gap of 1.42 eV on r²SCAN's structure, has (+1/−1) at 0.55 eV.", "At a charge of +3, its 4 nearest Al (at first 2.65 Å away) move about 0.55 Å outwards. At a charge of +1, its 4 nearest Al (at first 2.65 Å away) move by up to 0.5 Å outwards and 0.5 Å inwards. At a charge of −1, its 4 nearest Al (at first 2.65 Å away) move about 0.45 Å inwards.", "At a charge of −3 it can rearrange, but the best such structure that was found misses being stable by 0.70 eV where it comes nearest: its 4 nearest Al (at first 2.65 Å away) move about 0.75 Å inwards.", "The defect's own relaxation in HSE06 gained 0.03 eV at +3, 0.02 eV at +2, 0.01 eV at +1, 0.04 eV at 0, 0.01 eV at −1, 0.01 eV at −2 and 0.01 eV at −3.", "The following capture's numbers are only for information, and aren't settled, since one of its two states isn't counted as stable. At a charge of 0 the defect can capture a hole from the valence-band top, which frees 0.87 eV. The atoms then move, by 8.3 amu^½ Å in mass-weighted distance, and give 0.79 eV to phonons, so the emission peaks at 0.08 eV. By the forces that set off that motion, the phonons' mean energy is 15 meV, and so the Huang–Rhys factor is 55. That makes the band 0.25 eV wide at half its height in the cold, and 0.48 eV at 300 K. The two states' parabolas cross 0.00 eV up, which is the classical barrier to capture without light. Any error in HSE06's gap passes into these energies. This capture is at the level (+1/0), 0.87 eV above the valence-band top and 0.57 eV below the conduction-band bottom. That isn't among the levels above, since the state at a charge of 0 misses being stable by 0.16 eV where it comes nearest. In that state, with one unpaired electron, its 4 nearest Al (at first 2.65 Å away) move about 0.35 Å inwards.", "That near the valence-band top, and at so high a charge, (+3/+1) may not lie in the gap at all, given the error of the correction for the cell's size."]}, "run_times": {"this_property": ["Our DFT code, r²SCAN single point, 2 runs (8 atoms): 6 s (54 k-points) and 7 s (256 k-points) on 4 vCPUs (AMD EPYC).", "Our DFT code, r²SCAN single point with band energies, 3 runs (8 atoms): from 5 s (54 k-points, bands at 4 k-points) to 6 s (5×5×5 k-mesh, bands at 4 k-points) on 4 vCPUs (AMD EPYC), summing to 17 s.", "Our DFT code, HSE06 single point with band energies (8 atoms, 5×5×5 k-mesh, bands at 1 k-point): 32 s on 16 vCPUs (AMD EPYC).", "Our DFT code, r²SCAN DFPT Γ-point phonons, permittivity and Born charges with their ground state (8 atoms, 5×5×5 k-mesh, 5×5×5 k-mesh for the density and further k-points of its own for the field's response): 25 s on 16 vCPUs (AMD EPYC).", "pydefect, finite-size charge corrections, 35 runs: 2 to 4 s each on 4 vCPUs, summing to 74 s.", "Its runs, timed or not, include those on the perfect crystal, and the semilocal search for the defect's structures."]}}